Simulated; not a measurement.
{"material": "amorphous B₅₆N₄₄ at 2.359 g/cm³", "nominal_atomic_percent": {"B": 56.0, "N": 44.0}, "how_its_cells_were_made": "Learned potentials (NEPs) cooled 6 melts of about 100 atoms (starting temperature 4500 K) at 9.9 K/ps, at the stated density. Of several coolings of each, the amorphous one of lowest energy was annealed by the learned potential PET-MAD. The amorphous ones were 1 from NEP89. VASP, in r²SCAN+rVV10 without spin, then relaxed each glass's atoms at 0 K. Springs hindered gas molecules from forming while it was hot. The density is an input. So fast a quench leaves far more dangling bonds than a real film has, and the composition may really crystallise or unmix.", "cell": "Number 1 of 1. One cell's values scatter about the glass's.", "atoms_in_the_cell": {"B": 56, "N": 44}, "structure": {"method": "A learned potential's quench, last relaxed in r²SCAN+rVV10 by our DFT code.", "cubic_cell_side_angstrom": 9.51, "positions_angstrom": {"B": [[6.98, 0.82, 5.8], [1.64, 1.38, 6.97], [8.54, 6.85, 2.5], [3.98, 1.76, 5.22], [9.13, 5.2, 0.53], [2.62, 3.69, 3.1], [3.79, 0.09, 3.54], [0.98, 3.55, 5.82], [9.49, 2.83, 3.89], [7.72, 3.18, 8.9], [1.75, 2.78, 4.4], [9.17, 7.96, 8.12], [6.33, 6.56, 3.29], [5.7, 1.35, 6.81], [4.7, 8.22, 9.25], [6.8, 6.05, 1.0], [3.34, 4.53, 7.85], [1.22, 4.23, 2.27], [8.83, 2.41, 6.82], [5.7, 5.18, 8.29], [5.93, 6.05, 5.86], [6.91, 3.89, 6.48], [8.5, 1.26, 1.65], [0.5, 7.91, 4.07], [4.91, 2.24, 2.91], [5.41, 8.52, 5.21], [1.31, 8.35, 6.3], [7.94, 6.18, 8.24], [0.81, 5.23, 7.71], [4.26, 6.59, 1.74], [3.84, 4.92, 0.77], [2.57, 5.25, 3.81], [2.99, 3.09, 5.55], [2.19, 8.07, 8.55], [6.61, 7.93, 7.59], [7.75, 8.54, 4.2], [0.48, 9.14, 0.61], [0.13, 0.63, 5.1], [2.22, 5.01, 0.34], [8.1, 2.65, 4.77], [1.45, 5.89, 5.2], [3.34, 1.43, 7.58], [4.14, 7.36, 6.9], [1.34, 0.75, 2.72], [3.87, 2.17, 0.67], [1.53, 6.35, 2.46], [3.19, 7.39, 4.49], [3.25, 5.28, 5.51], [7.41, 9.06, 0.16], [4.16, 4.23, 2.4], [8.71, 2.98, 1.64], [2.87, 8.72, 1.35], [6.08, 4.27, 4.17], [5.52, 1.95, 8.36], [2.99, 3.45, 1.43], [6.27, 1.59, 0.92]], "N": [[4.39, 1.37, 3.89], [5.76, 6.33, 1.98], [6.95, 3.49, 5.07], [0.3, 0.55, 1.71], [4.31, 1.11, 6.45], [5.31, 3.66, 3.14], [8.6, 3.7, 0.42], [3.45, 4.17, 6.39], [1.13, 5.38, 1.27], [2.62, 0.0, 2.59], [7.96, 7.41, 7.42], [6.09, 5.03, 6.85], [2.03, 4.85, 8.42], [0.74, 2.56, 6.95], [3.66, 7.94, 8.14], [0.83, 5.03, 6.16], [7.85, 3.29, 7.41], [8.84, 8.75, 9.28], [7.32, 0.58, 1.18], [6.54, 2.4, 9.27], [4.42, 4.76, 8.79], [6.68, 9.22, 4.95], [8.37, 1.44, 5.73], [0.96, 1.55, 3.97], [8.18, 6.04, 1.4], [9.51, 3.6, 2.66], [5.59, 7.53, 6.47], [2.99, 6.59, 3.05], [1.83, 8.63, 0.34], [3.54, 6.62, 5.8], [5.99, 5.74, 4.47], [4.09, 1.77, 8.77], [9.1, 8.94, 4.39], [4.14, 8.01, 1.08], [9.22, 5.63, 8.56], [4.97, 1.73, 1.53], [4.2, 8.49, 4.38], [6.71, 5.8, 9.05], [6.17, 8.55, 8.85], [1.5, 7.49, 5.07], [0.4, 7.1, 2.91], [1.09, 7.82, 7.64], [7.5, 7.41, 3.36], [1.16, 0.26, 6.18]]}}, "density": {"method": "It's an input.", "g_per_cm3": 2.36}, "pressure": {"method": "The static pressure at that density, in r²SCAN+rVV10 by our DFT code.", "known_error": "It was within 1.5 GPa of VASP's in 19 films. It depends on the quench, and isn't a prediction of a deposited film's stress.", "gpa": -5.5}, "thermal_conductivity": {"method": "Calculated by the harmonic theory of Allen and Feldman, in r²SCAN+rVV10 without spin, by our plane-wave PAW DFT code. That relaxed the cell's atoms again at its volume, to 0.003 eV/Å, and found its force constants by perturbation theory, at 500 eV and the k-point (¼, ¼, ¼). They were interpolated to 4×4×4 wavevectors, with the long-ranged forces of the Born charges. A mode's diffusivity sums its couplings to the others by the heat flux, and we gave that sum's delta function a Gaussian's standard deviation of 2.3 meV, which is four spacings of the lower half of the modes. The modes have Bose–Einstein statistics, and the structure is frozen at every temperature. Anharmonicity, the long free paths of sound waves, any electrons' heat and a film's interfaces are left out.", "known_error": "It failed its check, and can read far too low. For 17 films of silicon nitride, silicon and carbon at room temperature, it gave a median 0.7 of the measured value, and 0.4 to 1.0 for eight in ten. It told them apart no better than one constant does. Hydrogenated silicon came out at a third of the measured value, and a bulk diamond-like carbon at under a tenth. Three carbon films read 0.8 to 1.5 at room temperature, and 0.4 to 0.9 at 100 K.", "cautions": ["Some of these results are doubtful; see the notes after them."], "at_300_k_w_per_m_k": 1.7, "along_x_y_and_z_at_300_k_w_per_m_k": [1.89, 1.28, 1.92], "by_temperature_w_per_m_k": {"100 K": 0.454, "150 K": 0.807, "200 K": 1.15, "250 K": 1.45, "300 K": 1.7, "400 K": 2.07, "500 K": 2.32, "600 K": 2.49}, "notes_on_the_results": {"cautions": ["In this cell, halving or doubling the Gaussian changes the value at 100 K by 17%."]}}, "dielectric_response": {"method": "Perturbation theory in r²SCAN+rVV10 by our DFT code, on a shifted 2×2×2 mesh, with the ions' part from the harmonic modes at Γ. One soft mode can dominate that part in a cell.", "known_error": "These weren't checked against measurements, and defect levels in a quenched cell's gap can inflate them. In 16 cells the electronic constant was a median 7% above that of a method in VASP, and the static one 11%.", "electronic_dielectric_constant": 5.36, "static_dielectric_constant": 8.44, "mean_born_charges_e": {"B": 1.74, "N": -2.21}}, "notes_on_the_results": {"remarks": ["5 of the 6 melts ended with crystallites or stacked layers, and are left out."]}, "run_times": ["r²SCAN+rVV10 relaxation, perturbation theory with a field and Allen–Feldman sums in our DFT code (100 atoms): 489 s on 16 vCPUs (AMD EPYC)."]}